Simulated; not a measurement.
{"formula": "Au5Al3", "space_group": "P4/mmm", "property": "Bader charges", "method": {"name": "r²SCAN, with Bader's analysis of the density", "program": "our DFT code", "known_error": "In our tests on over 100 crystals, our DFT code's and VASP's mean charges of an element differed by 0.01 e in the median, and by about 0.3 e at most, in perchlorates, where our DFT code's match a calculation with all the electrons."}, "notes": ["Sites are numbered by element in the order of the structure's list, and are given only where an element's atoms differ by 0.05 e or more.", "A Bader charge is not an oxidation state: in a salt it's usually smaller, and in an alloy it also counts how the atoms share the space.", "Our own script averages the atoms' charges, and gives any maximum of the density on a bond between two like atoms of a non-metal or metalloid to those atoms.", "Electrons between the atoms, as in an electride, count as an atom's unless the density has a maximum there.", "The values leave out spin–orbit coupling."], "structure": {"cell": {"a": 3.402, "c": 11.353}, "sites": [["Au", "1a", 0, 0, 0], ["Au", "2g", 0, 0, 0.2413], ["Au", "2h", 0.5, 0.5, 0.3804], ["Al", "1b", 0, 0, 0.5], ["Al", "2h", 0.5, 0.5, 0.1322]], "relaxed_in": "r²SCAN", "starting_structure": "a calculated one from the Alexandria database"}, "values": {"mean_charges_e": {"Au": -1.1, "Al": 1.83}, "charges_of_unlike_sites_e": {"Au1": -1.36, "Au2": -1.07, "Au3": -0.99, "Al1": 1.9, "Al2": 1.79}, "mean_basin_volumes_Å3": {"Au": 21.9, "Al": 7.2}}, "ground_state": {"method": "r²SCAN", "program": "our DFT code", "energy_above_hull_meV_per_atom": 47, "magnetic_order": "none"}, "run_times": {"this_property": ["Our DFT code, r²SCAN single point with Bader charges (8 atoms, 600 k-points): 17 s on 4 vCPUs (AMD EPYC)."]}}